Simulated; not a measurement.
{"material": "amorphous Mg₀.₆Hf₀.₄O₁.₄ on InGaAs₂", "family": "amorphous insulators on silicon, germanium and other cubic channels", "design": {"channel": "InGaAs2", "host": "Mg", "guest": "Hf", "share": 0.4, "nitrogen": 0}, "what": "band alignment of amorphous Mg₀.₆Hf₀.₄O₁.₄ and InGaAs₂(001), as the mean of 10 stacks", "method": "A stack is periodic, with two abrupt interfaces on InGaAs₂(001), and has no native oxide, interlayer, hydrogen or fixed charge. Both of the channel's faces end in Ga and In. The insulator has just enough extra anions to take the electrons of the faces' cut bonds. The channel is an unstrained, ordered cell of eight atoms, and not a random alloy. The insulator was melted and quenched between the faces by the learned potential PET-MAD, with every mass set to 25 u, under restraints that keep the channel whole, its back bonds free of anions, the anions apart and the film unpolarised. Then r²SCAN relaxed it for up to about eight steps at one k-point, with the channel's inner planes held, and lined up the two sides by the potentials at their atoms. The insulator's edges are medians over 6 cells of the glass alone, which PET-MAD quenched and r²SCAN relaxed. They are from PBE0 with 1/ε∞ of exact exchange, in one snapshot of PET-MAD's zero-point and 300 K vibrations. The channel's edges are HSE06's at r²SCAN's lattice, with the valence edge raised as spin–orbit coupling raises r²SCAN's. The code is our DFT code, but for the channel's lattice and spin–orbit shift and the glass's ε∞, which are VASP's. The optical permittivity is from r²SCAN in VASP.", "check_against_measurements": {"summary": "This method failed its check, against internal photoemission from one group on 12 channels and photoemission from seven groups on silicon. Between channels, a change in the insulator's conduction edge over the channel's valence edge was 0.68 eV off (root mean square), where 0.5 was allowed and predicting no change gives 0.70. A change of insulator was 0.69 eV off for electrons, against 0.64, and 0.87 for holes, against 0.92. Without silica, both were about twice as far off as predicting no change. Against internal photoemission, the conduction edges of insulators other than silica lay 0.5 eV too low on silicon, on average, and 0.5 eV too high on germanium. Barriers for holes were 0.7 eV too high on average, and Al₂O₃'s and HfO₂'s on silicon 0.9 to 2.3 eV too high. Nine of the alloy channels weren't compared, SiGe among them. The channel's gap, which the barrier for electrons subtracts, is unchecked, as are the density, the permittivity and the bonds.", "properties": {}}, "caveats": ["The potential feels no long-range field, and it sets where the ions near the interface end up, and so the interface's dipole. Melting eight pairs again in r²SCAN moved their mean barriers by up to 0.7 eV, and the standard errors leave that out.", "A stack has a gap if r²SCAN gives it over 0.3 eV at its one k-point. The others are averaged in, and the mean is unsound if they are the majority.", "By our own rule, a cell is partly crystallised if its cations' strongest Bragg peak is over half a perfect crystal's. Glassy ones have 0.15 to 0.4 of it, and some lie between.", "The hybrid's gaps of these glasses can miss those of real films by about 2 eV either way. Silica's is 9.9 eV against a measured 8.9 (Afanas'ev and Stesmans, 2000)."], "percent_of_stacks_with_a_gap": 100.0, "channel_gap_ev": 0.52, "values": {"electron_barrier_ev": 2.849, "hole_barrier_ev": 2.843, "insulator_gap_ev": 6.213, "density_g_cm3": 6.13, "optical_permittivity": 3.437}, "standard_errors_of_sampling": {"electron_barrier_ev": 0.086, "hole_barrier_ev": 0.076, "insulator_gap_ev": 0.055, "density_g_cm3": 0.025, "optical_permittivity": 0.021}, "standard_deviation_between_stacks_ev": 0.223, "with_the_glass_edges_from": {"r2scan": {"electron_barrier_ev": 2.255, "hole_barrier_ev": 1.54}, "hse06": {"electron_barrier_ev": 2.493, "hole_barrier_ev": 2.298}, "dielectric_dependent_pbe0_at_rest": {"electron_barrier_ev": 2.965, "hole_barrier_ev": 2.943}}, "partly_crystallised_but_counted_with_the_rest": {"stacks": "0 of 10", "cells_of_the_glass": "0 of 6"}, "definitions": "The barrier for holes is the channel's valence edge less the insulator's, and that for electrons is the insulator's conduction edge less the channel's. By our own rule, the glass's valence edge passes over one filled level for every 20 anions, which in oxides usually puts it 0.2 to 0.7 eV under the highest, and with nitrogen can put it further. Its conduction edge passes over up to as many empty levels that are spread over fewer than ten atoms.", "run_times": ["r²SCAN and HSE06 on the channel's crystal in our DFT code (8 atoms): 279 s on 16 vCPUs (AMD EPYC).", "melt, quench and vibrations of the glass with PET-MAD, 6 runs (113 atoms): 3,678 to 3,972 s each on 4 vCPUs (AMD EPYC).", "r²SCAN relaxation of the glass in our DFT code, 6 runs (113 atoms): 161 to 482 s each on 16 vCPUs (AMD EPYC, Intel Xeon).", "levels of the glass in our DFT code, once with HSE06 and twice with dielectric-dependent PBE0, 6 runs (113 atoms): 420 to 601 s each on 16 vCPUs (AMD EPYC).", "melt and quench of the insulator on the channel with PET-MAD, 10 runs (256 atoms): 572 to 1,459 s each on 16 vCPUs (AMD EPYC, Intel Xeon).", "r²SCAN relaxation of the stack in our DFT code, 10 runs (256 atoms): 349 to 1,620 s each on 16 vCPUs (AMD EPYC)."]}